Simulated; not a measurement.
{"formula": "Ba4Fe2PtO10", "space_group": "Cmce", "property": "magnetic ground state among collinear orders", "method": {"name": "r²SCAN+U (U = 2.5 eV on Fe)", "program": "dft", "known_error": "On oxides and halides with a U in our tests, it told rightly whether a magnet has a net moment or is an antiferromagnet in 158 of 184, missed measured ordered moments by 0.3 μB on average, and gave an order to 10 of 11 that really have none. Its competing phases and elements may have used any of our builds. Put on one zero, their energies agreed within 0.13 meV per atom in nine of ten, but about one magnetic run in fifty ended in another state."}, "notes": ["The moments are spins alone, and a site's is that within a sphere whose radius is about 0.4 of its atom's shortest bond.", "A label such as O1 counts that element's sites, in the structure's order.", "The values with spin–orbit coupling rest on a further run, with no atom moved and the spins started along c. All the others leave it out.", "In our tests on oxides, the gap in r²SCAN with a U missed measured ones by 0.5 eV on average, and was about as often too wide as too narrow."], "caution": "Some of these results are doubtful; see the notes after them.", "structure": {"cell": {"a": 5.764, "b": 13.171, "c": 13.132}, "sites": [["Ba", "8f", 0, 0.0313, 0.3601], ["Ba", "8f", 0, 0.2389, 0.1116], ["Fe", "8f", 0, 0.1331, 0.8443], ["Pt", "4a", 0, 0, 0], ["O", "8e", 0.25, 0.3759, 0.25], ["O", "8f", 0, 0.0267, 0.151], ["O", "8f", 0, 0.2296, 0.3443], ["O", "16g", 0.2266, 0.1103, 0.9632]], "relaxed_in": "r²SCAN+U (U = 2.5 eV on Fe)", "starting_structure": "a guess, made by putting other elements into another crystal's structure, and relaxing or resizing it with learned potentials"}, "values": {"magnetic_order": "ferromagnetic", "kind_of_order_is_decided_in_this_method": false, "net_moment_μB_per_formula_unit": 8.0, "magnetisation_T": 0.37, "site_moments_μB": {"Fe": 3.37, "Pt": -0.03, "O1": 0.03, "O2": -0.03, "O3": 0.09, "O4": 0.05}, "with_spin_orbit": {"sizes_of_spin_moments_μB": {"Fe": 3.37}, "net_spin_moment_μB_per_formula_unit": 8.01}, "without_it_on_the_same_k_points": {"sizes_of_spin_moments_μB": {"Fe": 3.37}, "net_spin_moment_μB_per_formula_unit": 8.0}, "list_of_orders": [{"order": "parallel spins", "energy_meV_per_magnetic_atom": 0}, {"order": "spins opposed in none of the Fe–Fe pairs at 3.80 Å, none at 5.39 Å and all at 5.88 Å", "energy_meV_per_magnetic_atom": 0.0}, {"order": "spins opposed in none of the Fe–Fe pairs at 3.80 Å, all at 5.39 Å and all at 5.88 Å", "energy_meV_per_magnetic_atom": 2.2}, {"order": "spins opposed in none of the Fe–Fe pairs at 3.80 Å, all at 5.39 Å and none at 5.88 Å", "energy_meV_per_magnetic_atom": 3.4}, {"order": "spins opposed in all of the Fe–Fe pairs at 3.80 Å, all at 5.39 Å and all at 5.88 Å", "energy_meV_per_magnetic_atom": 166}]}, "ground_state": {"method": "r²SCAN+U", "program": "dft", "energy_above_hull_meV_per_atom": 0}, "notes_on_the_results": {"notes": ["By their coarse meshes of k-points, the list's energies can be several meV off.", "The magnetic order is undecided, since the lowest states are too close to rank with confidence. One of them has opposed spins and no net moment, and the values are for another. The pairs that O bridges at over 140° are Fe–O–Fe at 3.80 Å (173°).", "This is the lowest state found from 14 collinear starts. The list's distances and energies, per Fe, are from rougher runs with fewer k-points, on the structure relaxed from parallel spins. With the full k-points, and relaxed only where that promised a gain, the best other state lies 0.1 meV per Fe higher. The gap depends on the order: in r²SCAN+U and on the same k-points, another state, with opposed spins and no net moment, has a gap that is 0.07 eV wider. In the rougher runs, an opposed order at +3.4 meV per Fe has a gap in r²SCAN+U that is 0.22 eV wider than parallel spins'. The list leaves out further states, from +82 up.", "The electrons with a U may settle in several states, and this is the lowest that a search found in this cell."]}}